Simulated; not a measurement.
{"formula": "MnGeON", "space_group": "P4/nmm", "property": "phonon spectrum", "method": {"name": "harmonic phonons by finite displacements in r²SCAN+rVV10", "program": "Our DFT code for the forces and phonopy 4.13 for the interpolation, with our own scripts for the force constants and sums", "known_error": "In our tests of r²SCAN, 11 of 136 crystals with a measured structure had an imaginary mode, and in 7 crystals whose lowest mode was at 20i to 73i cm⁻¹, VASP's lay within 9 cm⁻¹ of it."}, "notes": ["The force constants are from frozen waves at 6 distinct wavevectors, on a superlattice that is at least 7 Å across.", "The electrons are smeared by 0.15 eV, which weakens any anomaly that comes from the Fermi surface.", "The zone's boundary is listed only where a wave doubles the cell.", "The k-points can move a metal's low modes far: in our tests a denser mesh raised one by half in one metal, and made a large imaginary one real in another.", "The dispersion's lines are in the reciprocal axes of the conventional cell, and run from Γ up to the wave that doubles the primitive cell. A point with * is interpolated, which is least sure for the lowest branches, and can make a real mode imaginary. On a superlattice under 10 Å across, a low mode with * can be off by half or more, as one was in our test of HfVGe.", "A negative frequency is an imaginary one.", "The remaining notes are on the crystal's structure and ground state.", "r²SCAN+rVV10 can give a metal moments that are too large, or that the real one lacks, and can choose the wrong order."], "caution": "Some of these results are doubtful; see the notes after them.", "structure": {"origin_choice": 2, "cell": {"a": 3.658, "c": 8.146}, "sites": [["Mn", "2a", 0.75, 0.25, 0], ["Ge", "2c", 0.25, 0.25, 0.3772], ["O", "2b", 0.75, 0.25, 0.5], ["N", "2c", 0.25, 0.25, 0.9292]], "relaxed_in": "r²SCAN+rVV10", "starting_structure": "a calculated one from the Open Quantum Materials Database"}, "values": {"has_imaginary_modes": true, "most_imaginary_frequency_cm-1": -182, "most_imaginary_at": "A", "highest_frequency_cm-1": 645, "optical_frequencies_at_gamma_cm-1": [28, 28, 75, 80, 80, 84, 84, 140, 263, 304, 304, 359, 418, 418, 431, 457, 516, 597, 597, 626, 626], "frequencies_at_zone_boundary_cm-1": {"A": [-182, -182, 73, 73, 110, 110, 162, 162, 208, 208, 256, 256, 278, 278, 293, 293, 493, 493, 523, 523, 594, 594, 635, 635], "M": [-182, -182, 72, 72, 97, 97, 172, 172, 208, 208, 256, 256, 279, 279, 293, 293, 492, 492, 524, 524, 594, 594, 635, 635], "Z": [20, 20, 26, 26, 50, 54, 77, 77, 84, 84, 141, 263, 304, 304, 359, 418, 418, 457, 487, 526, 597, 597, 626, 626], "X": [64, 64, 69, 69, 101, 101, 211, 211, 221, 221, 320, 320, 340, 340, 353, 353, 425, 425, 456, 456, 620, 620, 644, 644], "R": [64, 64, 68, 68, 101, 101, 211, 211, 221, 221, 317, 317, 340, 340, 354, 354, 423, 423, 457, 457, 620, 620, 645, 645]}, "dispersion_cm-1": {"(ζ, 0, 0)": {"ζ = 0": [0, 0, 0, 28, 28, 75, 80, 80, 84, 84, 140, 263, 304, 304, 359, 418, 418, 431, 457, 516, 597, 597, 626, 626], "ζ = 1/8*": [-46, 32, 58, 59, 66, 82, 87, 122, 126, 147, 166, 260, 299, 318, 352, 414, 424, 430, 453, 503, 599, 604, 626, 629], "ζ = 5/24*": [-53, 39, 51, 80, 88, 104, 104, 151, 180, 195, 235, 254, 290, 333, 343, 408, 427, 434, 449, 484, 603, 615, 626, 632], "ζ = 1/4*": [-50, 43, 49, 79, 101, 105, 122, 164, 207, 219, 248, 270, 283, 338, 340, 403, 425, 438, 447, 475, 605, 622, 626, 634], "ζ = 3/8*": [22, 54, 64, 72, 95, 119, 175, 194, 228, 257, 282, 282, 325, 339, 373, 379, 394, 445, 448, 462, 613, 624, 638, 641], "ζ = 1/2": [64, 64, 69, 69, 101, 101, 211, 211, 221, 221, 320, 320, 340, 340, 353, 353, 425, 425, 456, 456, 620, 620, 644, 644]}, "(ζ, ζ, 0)": {"ζ = 0": [0, 0, 0, 28, 28, 75, 80, 80, 84, 84, 140, 263, 304, 304, 359, 418, 418, 431, 457, 516, 597, 597, 626, 626], "ζ = 1/8*": [-66, -30, 47, 61, 96, 106, 120, 120, 142, 164, 232, 258, 308, 317, 343, 394, 428, 444, 450, 492, 602, 609, 627, 630], "ζ = 1/4*": [-88, -72, 35, 78, 130, 139, 167, 171, 218, 242, 244, 292, 308, 313, 325, 390, 397, 445, 459, 495, 607, 621, 631, 635], "ζ = 3/8*": [-152, 15, 37, 77, 85, 111, 141, 206, 214, 246, 252, 271, 277, 283, 299, 304, 471, 479, 493, 519, 601, 605, 636, 638], "ζ = 1/2": [-182, -182, 72, 72, 97, 97, 172, 172, 208, 208, 256, 256, 279, 279, 293, 293, 492, 492, 524, 524, 594, 594, 635, 635]}, "(0, 0, ζ)": {"ζ = 0": [0, 0, 0, 28, 28, 75, 80, 80, 84, 84, 140, 263, 304, 304, 359, 418, 418, 431, 457, 516, 597, 597, 626, 626], "ζ = 1/8*": [7, 7, 14, 28, 28, 73, 79, 79, 84, 84, 140, 263, 304, 304, 359, 418, 418, 439, 457, 518, 597, 597, 626, 626], "ζ = 1/4*": [13, 13, 28, 28, 28, 68, 79, 79, 84, 84, 141, 263, 304, 304, 359, 418, 418, 453, 462, 522, 597, 597, 626, 626], "ζ = 3/8*": [18, 18, 27, 27, 41, 61, 78, 78, 84, 84, 141, 263, 304, 304, 359, 418, 418, 456, 479, 525, 597, 597, 626, 626], "ζ = 1/2": [20, 20, 26, 26, 50, 54, 77, 77, 84, 84, 141, 263, 304, 304, 359, 418, 418, 457, 487, 526, 597, 597, 626, 626]}}, "density_of_states": {"bin_width_cm-1": 40, "percent_of_modes": [3, 7, 8, 6, 6, 4, 10, 9, 6, 2, 3, 10, 4, 0, 1, 14, 2], "percent_imaginary": 5.1}, "mean_frequency_cm-1": null, "zero_point_energy_meV_per_atom": null, "vibrational_entropy_J_per_K_mol_atoms": null, "isochoric_heat_capacity_J_per_K_mol_atoms": null}, "ground_state": {"method": "r²SCAN+rVV10", "program": "our DFT code", "energy_above_hull_meV_per_atom": 349, "magnetic_order": "antiferromagnetic"}, "notes_on_the_results": {"notes": ["The imaginary modes weren't calculated again with more k-points, although too few can make one where the bands are steep.", "There are imaginary modes at 2 of the 6 wavevectors that were calculated. The lowest calculated mode is 182i cm⁻¹ at A. It has 100% of its kinetic energy on O, and moves the atoms mostly perpendicular to c. O moves furthest. So in r²SCAN the crystal would distort at 0 K, but that functional can invent such a mode in a magnetic metal. In our test it gave a stable ferromagnet (hcp Co) a mode of about 250i cm⁻¹ in two codes, where PBEsol has a real one at 266 cm⁻¹.", "The sums over the modes don't count as values, since they need every mode to be real. With every imaginary mode, which is 5.1% of all, taken as a real one of the same size, the sums over the zone give a mean frequency of 309 cm⁻¹, a zero-point energy of 57.4 meV per atom, and at 298 K an entropy of 24.9 and a heat capacity of 20.1 J/(K·mol of atoms). The lowest gap in the spectrum runs from 525 to 594 cm⁻¹.", "It's calculated as a metal, without LO–TO splitting, so if the real crystal has a gap, the top of each band of modes may be too low.", "The forces are those of its calculated antiferromagnetic order at 0 K.", "The remaining notes are on the crystal's structure and ground state.", "Another structure of this formula, one from OQMD in space group Pmc2_1, lies 8 meV per atom below the crystal.", "The ground state's bands, in r²SCAN+rVV10, touch or overlap only slightly, and that functional can close a real gap."]}, "run_times": {"this_property": ["Our DFT code, r²SCAN+rVV10 single point, 24 runs (spin-polarised): from 14 s (8 atoms, 800 k-points) to 2.1 min (16 atoms, 400 k-points) on 16 vCPUs (AMD EPYC), summing to 22 min.", "phonopy, phonon spectrum and thermal properties from given force constants (8 atoms): 1 s on 4 vCPUs (Intel Xeon).", "phonopy, phonon density of states from given force constants (8 atoms): 2 s on 4 vCPUs (Intel Xeon).", "phonopy, phonon dispersion from given force constants (8 atoms): 1 s on 4 vCPUs (Intel Xeon).", "Together these used 5.9 vCPU-hours."]}}